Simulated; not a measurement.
{"formula": "Rb3Na4Au4", "space_group": "Immm", "property": "Bader charges", "method": {"name": "r²SCAN, with Bader's analysis of the density", "program": "our DFT code", "known_error": "In our tests on over 100 crystals, our DFT code's and VASP's mean charges of an element differed by 0.01 e in the median, and by about 0.3 e at most, in perchlorates, where our DFT code's match a calculation with all the electrons."}, "notes": ["Sites are numbered by element in the order of the structure's list, and are given only where an element's atoms differ by 0.05 e or more.", "A Bader charge is not an oxidation state: in a salt it's usually smaller, and in an alloy it also counts how the atoms share the space.", "Our own script averages the atoms' charges, and gives any maximum of the density on a bond between two like atoms of a non-metal or metalloid to those atoms.", "Electrons between the atoms, as in an electride, count as an atom's unless the density has a maximum there.", "The values leave out spin–orbit coupling."], "structure": {"cell": {"a": 4.976, "b": 8.398, "c": 16.522}, "sites": [["Rb", "2a", 0, 0, 0], ["Rb", "4j", 0.5, 0, 0.3813], ["Na", "8l", 0, 0.3007, 0.3254], ["Au", "4h", 0, 0.1732, 0.5], ["Au", "4i", 0, 0, 0.2169]], "relaxed_in": "r²SCAN", "starting_structure": "a calculated one from the Alexandria database"}, "values": {"mean_charges_e": {"Rb": 0.7, "Na": 0.74, "Au": -1.27}, "charges_of_unlike_sites_e": {"Rb1": 0.74, "Rb2": 0.68, "Au1": -1.01, "Au2": -1.53}, "mean_basin_volumes_Å3": {"Rb": 30.1, "Na": 12.0, "Au": 51.8}}, "ground_state": {"method": "r²SCAN", "program": "our DFT code", "energy_above_hull_meV_per_atom": 28, "magnetic_order": "none"}, "run_times": {"this_property": ["Our DFT code, r²SCAN single point with Bader charges (11 atoms, 240 k-points): 39 s on 4 vCPUs (Intel Xeon)."]}}